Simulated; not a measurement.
{"formula": "TaSb", "space_group": "P4/nmm", "property": "relaxed structure and formation energy", "method": {"name": "r²SCAN+rVV10", "program": "dft"}, "notes": ["A learned potential took the relaxation's first steps, and DFT finished it. No distortion of lower symmetry was looked for, except any that an order of spins or orbitals brings, so the crystal may be unstable against one.", "The values with spin–orbit coupling rest on a further run, with no atom moved. All the others leave it out.", "The hull is built from a list of measured and predicted phases of these elements, in the same method. Most of those were relaxed by a learned potential and then loosely by DFT, which in a few left the potential's cell as it was.", "In our tests the cohesive energies of 22 transition metals missed by 0.4 eV per atom on average, and a compound carries its elements' errors in proportion.", "The states at the Fermi level are averaged over about 0.1 eV.", "The formation energy is relative to bcc Ta and rhombohedral Sb.", "Our list of phases has no other structure of this formula, so none was compared."], "values": {"formation_energy_eV_per_atom": -0.116, "energy_above_hull_meV_per_atom": 101, "cohesive_energy_eV_per_atom": 5.68, "band_gap_eV": 0.0, "states_at_fermi_level_per_eV_per_atom": 0.25, "unenhanced_sommerfeld_coefficient_mJ_per_K2_per_mol_of_atoms": 0.59, "density_g_per_cm3": 12.23, "volume_Å3_per_atom": 20.56, "magnetic_order": "none", "formation_energy_with_spin_orbit_eV_per_atom": -0.126, "band_gap_with_spin_orbit_eV": 0.0, "states_at_fermi_level_with_spin_orbit_per_eV_per_atom": 0.17, "dimensions_of_bonding": 3, "is_polar": false, "nearest_neighbours_Å": {"Ta–Sb": 2.83}, "neighbours": {"Ta": "6 Sb (4 at 2.83, 1 at 2.97 and 1 at 3.59 Å) and 8 Ta (4 at 3.00 and 4 at 3.54 Å)", "Sb": "6 Ta (4 at 2.83, 1 at 2.97 and 1 at 3.59 Å) and 8 Sb (4 at 3.38 and 4 at 3.54 Å)"}, "lowest_mixture_of_other_formulas": [{"formula": "Ta5Sb4", "space_group": "I4/m", "share_of_atoms": 0.75, "formation_energy_eV_per_atom": -0.222, "structure_is_from": "the Materials Project"}, {"formula": "TaSb2", "space_group": "C2/m", "share_of_atoms": 0.25, "formation_energy_eV_per_atom": -0.203, "structure_is_from": "the Materials Project"}], "energy_above_that_mixture_meV_per_atom": 101}, "structure": {"origin_choice": 2, "cell": {"a": 3.542, "c": 6.553}, "sites": [["Ta", "2c", 0.25, 0.25, 0.1253], ["Sb", "2c", 0.25, 0.25, 0.6726]], "relaxed_in": "r²SCAN+rVV10", "before_relaxation": {"source": "a calculated one from the Alexandria database", "space_group": "P4/nmm", "origin_choice": 2, "cell": {"a": 3.548, "c": 6.789}, "sites": [["Ta", "2c", 0.25, 0.25, 0.1184], ["Sb", "2c", 0.25, 0.25, 0.6763]]}}, "notes_on_the_results": {"notes": ["The strongest bonds, judged by their lengths, form a three-dimensional network, which would be layers without the Ta–Sb bonds of 3.59 Å or more.", "No lower state came from starting with parallel spins.", "Its electrons could fill whole bands, but these overlap the next by at least 0.75 eV."], "on_the_method": {"known_error": "On compounds with a large volume per atom in our tests, it missed measured formation enthalpies by 0.06 eV per atom and volumes by 1.7% on average. Its competing phases and elements may have used any of our builds. Put on one zero, their energies agreed within 0.13 meV per atom in nine of ten, but about one magnetic run in fifty ended in another state."}}, "run_times": {"relaxation_and_ground_state": ["The learned potential PET-MAD, first guess at the structure, which DFT may not use (4 atoms): 14 s on 4 vCPUs (AMD EPYC).", "r²SCAN+rVV10 single point, 4 runs (4 atoms): from 5 s (100 k-points, spin-polarised) to 8 s (384 k-points, spin-polarised, light settings) on 4 vCPUs (AMD EPYC), summing to 27 s.", "r²SCAN+rVV10 relaxation, 2 runs (4 atoms): 12 s (486 k-points, 7 steps) and 21 s (432 k-points, 10 steps) on 4 vCPUs (AMD EPYC).", "r²SCAN+rVV10 relaxation (4 atoms, 2,366 k-points, 7 steps): 12 s on 16 vCPUs (AMD EPYC).", "r²SCAN+rVV10 single point with band energies, 3 runs (4 atoms, 512 k-points): from 5 s (bands at 27 k-points) to 10 s (bands at 30 k-points) on 4 vCPUs (AMD EPYC), summing to 25 s.", "r²SCAN+rVV10 single point with band energies (4 atoms, 512 k-points, bands at 742 k-points): 7 s on 16 vCPUs (AMD EPYC).", "r²SCAN+rVV10 single point with density of states (4 atoms, 1,728 k-points): 14 s on 4 vCPUs (AMD EPYC).", "r²SCAN+rVV10+SOC single point with density of states (4 atoms, 1,728 k-points): 20 s on 16 vCPUs (AMD EPYC).", "Together these used 18 vCPU-minutes."]}}